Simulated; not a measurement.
{"formula": "Y2Fe2RhIr2B4", "space_group": "Fmmm", "property": "relaxed structure and formation energy", "method": {"name": "r²SCAN", "program": "dft", "known_error": "On alloys and other crystals with few anions or none in our tests, it missed measured formation enthalpies by 0.05 eV per atom and volumes by 1.5% on average. Its competing phases and elements may have used any of our builds. Put on one zero, their energies agreed within 0.13 meV per atom in nine of ten, but about one magnetic run in fifty ended in another state."}, "notes": ["A learned potential took the relaxation's first steps, and DFT finished it. No distortion of lower symmetry was looked for, except any that an order of spins or orbitals brings, so the crystal may be unstable against one.", "The values with spin–orbit coupling rest on a further run, with no atom moved. All the others leave it out.", "The hull is built from a list of measured and predicted phases of these elements, in the same method. Most of those were relaxed by a learned potential and then loosely by DFT, which in a few left the potential's cell as it was.", "In our tests the cohesive energies of 22 transition metals missed by 0.4 eV per atom on average, and a compound carries its elements' errors in proportion.", "The states at the Fermi level are averaged over about 0.1 eV.", "Our list of phases has no other structure of this formula, so none was compared.", "r²SCAN puts the magnetic metals Cr, Fe and Co too low in energy beside many of their compounds, so one that has been made can seem unstable, most of all where that element is among its competing phases. In our tests, the formation energies of CoSb, Co₂P, Zr₂Co, HfCo₂, FeGe, FeSi and Cr₃Si lay about 0.1 to 0.2 eV per atom above measured ones, but those of Pt's alloys with Cr or Fe (CrPt₃, FePt, FePt₃ and Fe₃Pt) lay about as far below."], "values": {"formation_energy_eV_per_atom": -0.583, "energy_above_hull_meV_per_atom": 90, "cohesive_energy_eV_per_atom": 6.22, "band_gap_eV": 0.0, "states_at_fermi_level_per_eV_per_atom": 0.48, "unenhanced_sommerfeld_coefficient_mJ_per_K2_per_mol_of_atoms": 1.14, "density_g_per_cm3": 9.75, "volume_Å3_per_atom": 12.7, "magnetic_order": "none", "formation_energy_with_spin_orbit_eV_per_atom": -0.579, "band_gap_with_spin_orbit_eV": 0.0, "states_at_fermi_level_with_spin_orbit_per_eV_per_atom": 0.5, "dimensions_of_bonding": 3, "is_polar": false, "nearest_neighbours_Å": {"Fe–B": 1.98, "Ir–B": 2.2, "Rh–B": 2.2, "Y–B": 2.83}, "neighbours": {"Y": "8 B (2 at 2.83, 4 at 3.09 and 2 at 3.19 Å), 4 Fe at 2.96 Å, 2 Rh at 3.11 Å, 4 Ir at 3.16 Å and 3 Y (1 at 3.21 and 2 at 3.53 Å)", "Fe": "4 B at 1.98 Å, 2 Fe at 2.67 Å, 2 Ir at 2.76 Å and 4 Y at 2.96 Å", "Rh": "4 B at 2.20 Å, 4 Ir at 2.72 Å and 4 Y at 3.11 Å", "Ir": "4 B at 2.20 Å, 2 Ir at 2.67 Å, 2 Rh at 2.72 Å, 2 Fe at 2.76 Å and 4 Y at 3.16 Å", "B": "2 Fe at 1.98 Å (85° apart), 1 Rh at 2.20 Å, 2 Ir at 2.20 Å and 4 Y (1 at 2.83, 2 at 3.09 and 1 at 3.19 Å)"}, "shortest_distances_of_other_pairs_Å": {"Fe–Rh": 3.88}, "lowest_mixture_of_other_formulas": [{"formula": "Y2Rh2Ir3B4", "space_group": "Fmmm", "share_of_atoms": 0.292, "formation_energy_eV_per_atom": -0.846, "structure_is_from": "OQMD"}, {"formula": "YIrB2", "space_group": "Pnma", "share_of_atoms": 0.288, "formation_energy_eV_per_atom": -0.808, "structure_is_from": "our own calculations"}, {"formula": "Fe2B", "space_group": "I4/mcm", "share_of_atoms": 0.273, "formation_energy_eV_per_atom": -0.243, "structure_is_from": "the Materials Project"}, {"formula": "Y6Rh5Ir", "space_group": "Cmmm", "share_of_atoms": 0.091, "formation_energy_eV_per_atom": -0.878, "structure_is_from": "Alexandria"}, {"formula": "YIr2B2", "space_group": "Fddd", "share_of_atoms": 0.057, "formation_energy_eV_per_atom": -0.841, "structure_is_from": "the Materials Project"}], "energy_above_that_mixture_meV_per_atom": 90}, "structure": {"cell": {"a": 5.338, "b": 9.491, "c": 11.033}, "sites": [["Y", "8i", 0, 0, 0.3545], ["Fe", "8f", 0.25, 0.25, 0.25], ["Rh", "4a", 0, 0, 0], ["Ir", "8e", 0.25, 0.25, 0], ["B", "16m", 0, 0.1643, 0.1404]], "relaxed_in": "r²SCAN", "before_relaxation": {"source": "a calculated one from the Open Quantum Materials Database", "space_group": "Fmmm", "cell": {"a": 5.369, "b": 9.551, "c": 11.078}, "sites": [["Y", "8i", 0, 0, 0.3536], ["Fe", "8f", 0.25, 0.25, 0.25], ["Rh", "4a", 0, 0, 0], ["Ir", "8e", 0.25, 0.25, 0], ["B", "16m", 0, 0.1638, 0.1402]]}}, "notes_on_the_results": {"notes": ["The formation energy is relative to hcp Y (ferromagnetic in r²SCAN, unlike the real metal; the moments lower that metal by about 40 meV per Y atom), ferromagnetic bcc Fe, fcc Rh, fcc Ir and α-rhombohedral B.", "No lower state came from starting with parallel or opposed spins."]}, "run_times": {"relaxation_and_ground_state": ["The learned potential PET-OMat, first guess at the structure, which DFT may not use (11 atoms): 11 s on 4 vCPUs (AMD EPYC).", "r²SCAN single point, 2 runs (11 atoms): 9 s (360 k-points, light settings) and 17 s (60 k-points, spin-polarised) on 4 vCPUs (AMD EPYC).", "r²SCAN single point, 18 runs: from 8 s (11 atoms, 9×9×9 k-mesh) to 53 s (22 atoms, 180 k-points, spin-polarised, light settings) on 16 vCPUs (AMD EPYC), summing to 5.4 min.", "r²SCAN relaxation, 3 runs (11 atoms): from 8 s (256 k-points, 5 steps) to 42 s (240 k-points, spin-polarised, 9 steps) on 16 vCPUs (AMD EPYC), summing to 75 s.", "r²SCAN single point (22 atoms, 160 k-points, spin-polarised, light settings): 2.7 min on 16 vCPUs (AMD EPYC).", "r²SCAN single point with band energies (11 atoms, 360 k-points, bands at 264 k-points): 13 s on 16 vCPUs (AMD EPYC).", "r²SCAN single point with density of states (11 atoms, 162 k-points, 1,296-point k-mesh for the density of states): 14 s on 16 vCPUs (AMD EPYC).", "r²SCAN+SOC single point with density of states (11 atoms, 162 k-points, 1,296-point k-mesh for the density of states): 32 s on 16 vCPUs (AMD EPYC).", "Together these used 2.8 vCPU-hours."]}}